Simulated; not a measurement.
{"formula": "ZrPd5Zn", "space_group": "P4/mmm", "property": "orbital make-up of the electronic states", "method": {"name": "r²SCAN, with Löwdin's projections of the states", "program": "our DFT code", "known_error": "In our tests on 61 crystals, our DFT code and VASP agreed within 0.05 eV on a centre and 1 point on a share nine times in ten, but another choice of orbitals often changes a share by 10 to 60% of itself, and typically moves a centre by 0.1 eV, or by 0.3 for an early metal's d and 0.7 for a metal's p."}, "notes": ["Our DFT code projects the states on free atoms' orbitals, made orthogonal by Löwdin's method, and our own script averages over energy, so counts and shares are approximate.", "A shell's centre is the mean energy of the middle 80% of its filled states, over all its element's atoms, and its marks are the means around their 10% and 90% points. Its count includes its share of the bonds, so a formally empty shell has one too.", "In our tests against measurement (in arXiv:1505.05245 and arXiv:2007.11150), r²SCAN put the d states of Zn and Cd 1.6 to 3.2 eV too high.", "Energies are from the Fermi level, and states are counted down to −12 eV, or −17 for Zr 4d and Zn 3d. A shell may have gaps between its marks, so its centre is a mean and needn't be a level. Weight in a distant band can pull a mark far out, and the centre too.", "Densities of states are of both spins, and are converged to about 5%, except beside narrow peaks and in dips. Those at the Fermi level are averaged over about 0.1 eV, so beside a steep edge they take in its tail."], "caution": "Some of these results are doubtful; see the notes after them.", "structure": {"cell": {"a": 4.038, "c": 6.93}, "sites": [["Zr", "1a", 0, 0, 0], ["Pd", "1c", 0.5, 0.5, 0], ["Pd", "4i", 0, 0.5, 0.2799], ["Zn", "1d", 0.5, 0.5, 0.5]], "relaxed_in": "r²SCAN", "starting_structure": "a calculated one from the Alexandria database"}, "values": {"filled_shells": {"Zr 4d": {"electrons_per_atom": 2.8, "centre_eV": -2.87, "lower_mark_eV": -4.6, "upper_mark_eV": -0.4}, "Pd 4d": {"electrons_per_atom": 9.4, "centre_eV": -2.64, "lower_mark_eV": -4.4, "upper_mark_eV": -1.0}, "Zn 3d": {"electrons_per_atom": 10.0, "centre_eV": -6.78, "lower_mark_eV": -6.9, "upper_mark_eV": -5.9}}, "states_at_the_fermi_level_per_eV_per_atom": 0.36, "mean_states_per_eV_per_atom_in_ranges_from_the_fermi_level": {"−1.5 to 0 eV": 1.03, "−0.3 to 0 eV": 0.55, "0 to 0.3 eV": 0.29, "0 to 1.5 eV": 0.16}, "shares_at_the_fermi_level_percent": {"Pd 4d": 29, "Zr 4d": 27, "the rest": 43}, "states_at_the_fermi_level_per_eV_per_atom_of_its_element": {"Zr 4d": 0.69, "Pd 4d": 0.15, "Zn 3d": 0.008}}, "ground_state": {"method": "r²SCAN", "program": "our DFT code", "energy_above_hull_meV_per_atom": 83, "magnetic_order": "none"}, "notes_on_the_results": {"notes": ["Within 1.5 eV of the Fermi level the density of states, per eV and atom and averaged over about 0.1 eV, is highest (1.65) at the lower end of that range. Within 1.5 eV of the Fermi level it is lowest (0.073) at +1.40 eV.", "The rest of the states lies in shells that aren't named, such as most elements' outer s, or in no orbital, as between the atoms. At the Fermi level it is so large that the named shells are a poor description. Most metals' empty p shells aren't projected on, so their neighbours' counts and shares take in part of that weight."]}, "run_times": {"this_property": ["Our DFT code, r²SCAN single point with density of states (7 atoms, 405 k-points, 2,560-point k-mesh for the density of states): 69 s on 4 vCPUs (Intel Xeon)."]}}